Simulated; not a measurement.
{"formula": "Ca2FeNbO6", "space_group": "P2_1/c", "property": "refractive index and optical absorption", "method": {"name": "r²SCAN+U by independent particles, moved to HSE06's gap, without excitons, local fields, phonons or spin–orbit coupling", "program": "dft", "known_error": "We have no test on magnets, and in our tests on 54 other crystals with direct gaps over 1.2 eV, it missed the refractive index measured below the gap by 3% on average."}, "notes": ["In a magnet one shift for all transitions is crude, and those within an ion's own shell, which colour many such crystals, are missing.", "The onsets share the error of HSE06's gap. In our tests on 44 magnetic insulators of 3d metals, HSE06 missed the measured gap, mostly an edge of absorption, by 0.7 eV on average, and was usually too wide.", "The remaining notes are on the crystal's structure and ground state.", "In our tests on oxides, the gap in r²SCAN with a U missed measured ones by 0.5 eV on average, and was about as often too wide as too narrow.", "r²SCAN+U can choose the wrong magnetic order, or give one to a crystal that really has none."], "values": {"refractive_index_at_long_wavelengths": 2.17, "electronic_permittivity": 4.69, "refractive_index_at_589_nm": 2.25, "refractive_index_at_589_nm_by_polarisation": {"along c": 2.24, "perpendicular to the bc plane": 2.25, "along b": 2.25}, "birefringence_at_long_wavelengths": 0.013, "birefringence_at_589_nm": 0.015, "abbe_number": 19, "onset_of_direct_absorption_at_1_per_μm_eV": 3.76, "onset_above_band_gap_eV": 0.22, "onset_of_direct_absorption_at_10_per_μm_eV": 4.28, "direct_absorption_at_589_nm_per_μm": 0, "efficiency_of_an_ideal_solar_cell_0.5_μm_thick_by_direct_absorption_percent": 0.4}, "structure": {"cell": {"a": 5.425, "b": 5.569, "c": 9.439, "beta": 124.91}, "sites": [["Ca", "4e", 0.237, 0.0495, 0.7486], ["Fe", "2a", 0, 0, 0], ["Nb", "2d", 0.5, 0, 0.5], ["O", "4e", 0.1605, 0.2025, 0.4544], ["O", "4e", 0.251, 0.7084, 0.4518], ["O", "4e", 0.3416, 0.0272, 0.2521]], "relaxed_in": "r²SCAN+U (U = 2.5 eV on Fe)", "starting_structure": "a calculated one from the Alexandria database"}, "ground_state": {"method": "r²SCAN+U", "program": "dft", "energy_above_hull_meV_per_atom": 0, "magnetic_order": "antiferromagnetic"}, "notes_on_the_results": {"notes": ["Every transition is moved up by 0.98 eV, which makes the least direct gap 3.59 eV, as in HSE06. The band gap in HSE06 is 3.53 eV, and without phonons nothing is absorbed between the two.", "The transition across r²SCAN+U's least direct gap is forbidden or nearly so: its Kane energy 2|p|²/m is under 0.01 eV. The first transition at that point whose mean Kane energy is 1 eV or more lies 1.15 eV higher.", "Some polarisation reaches 1 per μm at 3.74 eV, and at 3.85 eV all of them do, a spread of 0.11 eV. The first polarisation lies along b and the last at 16° from a, 90° apart.", "Up to 11 eV, the mean ε₂, smoothed, has peaks of 6.5 at 4.8 eV, 4.8 at 5.4 eV, 6.6 at 6.3 eV and 5.3 at 10.1 eV."]}, "run_times": {"this_property": ["HSE06 single point with band energies (40 atoms, 16 k-points, bands at 3 k-points, spin-polarised): 2.7 min on 16 vCPUs (AMD EPYC).", "r²SCAN+U single point with independent-particle optics, 2 runs (40 atoms, 96 k-points, spin-polarised): 94 s (1 k-point for the optics, 139 empty bands) and 87 min (187 empty bands) on 16 vCPUs (AMD EPYC).", "Together these used 24 vCPU-hours."]}}